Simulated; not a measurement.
{"property": "adsorption energy beyond DFT", "adsorbate": "SiMe3(OMe)", "adsorbate_name": "methoxytrimethylsilane", "adsorbate_formula": "C4H12OSi", "surface": "amorphous SiO₂ with 4.1 OH per nm²", "series": ["Adsorption of trimethylsilyl compounds, Me3SiX, on amorphous SiO₂ with 4.1 OH per nm², changing the group X", "Adsorption of SiMe3(OMe) on hydroxylated amorphous oxides, changing the oxide", "Adsorption of SiMe3(OMe) on hydroxylated SiO₂, changing its form and face", "Adsorption of SiMe3(OMe) on the metals, nitrides and oxides that meet in selective deposition, changing the surface", "Adsorption of SiMe3(OMe) on amorphous SiO₂, changing how the surface is ended"], "definition": "The energy of the slab with one adsorbate, less those of the relaxed clean slab and the free adsorbate, so that a negative one means binding. It has no zero-point, thermal or spin–orbit term.", "slab": "The slab was cut from a glass that the learned potential PET-MAD-S 1.6 quenched from the melt, and that r²SCAN+rVV10 relaxed to zero stress. Its lower part is held, and the cut bonds there are capped with H or OH. That potential chose which silanols to condense, and annealed the top, and r²SCAN+rVV10 then chose among several forms. Its cell has 60 O, 29 Si and 12 H, and one adsorbate on one side, which is 0.69 per nm².", "structures": "A value beyond DFT is from single points on r²SCAN+rVV10's lattice and structures, and not at its own minimum. The structure with the adsorbate is the lowest found in which it stays whole, from poses that learned potentials proposed. No atom of it is within bonding distance of the surface. It accepts 1 hydrogen bond.", "methods": {"RPA": "Exact exchange and the RPA's correlation on PBEsol's orbitals, with PAW, cutoffs of 570 eV for the orbitals and 200 eV for the response, and the DFT code's own corrections for that cutoff and for the mesh. It takes the whole slab, without spin, in a cell 24 Å high, with the Γ point, and the free adsorbate in a box. rSE adds renormalised single excitations.", "CCSD(T)-corrected": "The slab's value in RPA+rSE, plus CCSD(T)'s less RPA+rSE's on the slab's atoms that lie round the adsorbate, which are cut alike from the clean slab. With H on their 15 cut bonds they make a cluster of 4 separate pieces, H10O7Si5, H4O2Si and 2 × H2O. CCSD(T) is MP2, extrapolated from triple- and quadruple-zeta sets with half of the counterpoise correction, plus its difference from MP2 in the smaller set, with frozen cores, frozen natural orbitals and a tolerance of 1 meV. The sets are correlation-consistent, with diffuse functions on O. The cluster's RPA is extrapolated like its MP2, and its functionals take the larger set.", "the functionals": "Plane-wave PAW DFT, with a dipole correction and Gaussian smearing of 0.01 eV, extrapolated to none. r²SCAN+rVV10 relaxed the slabs at a cutoff of 570 eV with the Γ point. rev-vdW-DF2, RPBE-D3, HSE06-D3 and ωB97M-V are self-consistent single points on those structures, at 510 eV (570 for ωB97M-V). D3 is the dftd3 library's, with zero damping for RPBE and Becke–Johnson damping for HSE06. The free adsorbate is in a box, at Γ, relaxed from a conformer that the learned potential OrbMol chose. The DFT code's cutoffs are the middle of a smooth edge, and its single points have its search for lower electronic states. The slab's runs have no spin, and that with the adsorbate was tested for a magnetic state."}, "known_errors": {"beyond DFT": "This sort of face and adsorbate is unchecked against measurements. Against 14 measured energies of small molecules on hydroxylated silica, CCSD(T)-corrected erred by 0.43 eV (79%) on average, nearly all by binding too strongly, which missed our marks; r²SCAN+rVV10 erred by 0.51 eV (95%) in the same cases. All but one set a powder against the best site of one patch of glass, which is a hollow or a strained Si. In tests of convergence alone, a finer mesh or a higher response cutoff moved the RPA by 0.01 eV (1%) on average. A larger cluster moved the corrected value by 0.01 eV (1%). It also keeps the difference between RPA+rSE in plane waves and in Gaussians, which was 0.02 eV (2%) on average and 0.09 eV at most.", "the functionals": "Against 14 measured energies of small molecules on hydroxylated silica, r²SCAN+rVV10 failed our check. It missed them by 0.51 eV on average (95% of their mean), mostly binding too strongly, and changes between like cases by 0.30 eV (326%). The other methods' errors in the energies were 83% in rev-vdW-DF2, 78% in RPBE-D3, 101% in HSE06-D3 and 93% in ωB97M-V. All but one of those cases set a powder against the best site of a small patch of glass, which has deep hollows and strained Si. They leave out additions across a Si–O bond, by a rule made after the first results. On quartz, the one crystal, r²SCAN+rVV10's error was 5%. None of those adsorbates had Si. In 76 adsorptions of molecules on silicon and, less often, its oxide and nitride, mostly weak ones, the mean differences from our values corrected to CCSD(T) were 8% (0.05 eV) for r²SCAN+rVV10, 10% for rev-vdW-DF2, 12% for ωB97M-V, 15% for RPBE-D3 and 17% for HSE06-D3. In 70 random cases, two searches that were at least as thorough as this one differed by over 0.05 eV in five (by up to 1.2 eV, or about 50%), and in a sixth only one of them found a minimum with the molecule whole. So a lower structure is missed in a few per cent or more. In 25 cases, 1.3 to 2 times the area moved the energy by 0.02 eV on average (1%), and 0.19 at most. In 27 cases on nine crystalline faces, a slab half as thick again moved it by 0.01 eV on average (1%) and 0.08 at most, but on rutile TiO₂(110) the thickness moved it by up to 0.3 eV (12%). "}, "notes": ["This is one patch of 1.5 nm² of one glass, whose sites differ from each other and from other patches'. It has strained small rings, and hollows about 5 Å deep.", "The energies here count from a higher, metastable form."], "adsorption_energy_eV": {"CCSD(T)-corrected": -0.94, "RPA+rSE": -1.0, "RPA": -0.81, "r²SCAN+rVV10": -1.04, "rev-vdW-DF2": -0.98, "RPBE-D3": -1.01, "HSE06-D3": -1.13, "ωB97M-V": -1.09}, "agreement": "All the methods agree on the sign.", "by_how_much_each_binds_more_than_that_CCSD(T)_value_percent": {"RPA+rSE": 6, "RPA": -14, "r²SCAN+rVV10": 11, "rev-vdW-DF2": 4, "RPBE-D3": 7, "HSE06-D3": 20, "ωB97M-V": 16}, "parts_of_RPA+rSE_eV": {"without_correlation": 0.38, "RPA_correlation": -1.19, "single_excitations": -0.19}, "the_cluster": {"adsorption_energy_on_it_alone_eV": {"r²SCAN+rVV10": -0.78, "ωB97M-V": -0.78, "Hartree–Fock": 0.07, "MP2": -0.71, "RPA": -0.62, "RPA+rSE": -0.79, "CCSD(T)": -0.72}, "the_slab's_CCSD(T)_value_with_r²SCAN+rVV10_in_place_of_RPA+rSE_eV": -0.99, "whole_counterpoise_correction_of_extrapolated_MP2_eV": 0.017, "largest_T1_diagnostic": 0.012, "structure": {"about": "In Å, with z along the outward normal. The cluster's last 15 H are its caps.", "adsorbate": ["Si 0.00 0.00 0.00", "C -0.10 1.69 0.76", "H -0.93 1.77 1.47", "H -0.22 2.47 0.01", "H 0.82 1.90 1.30", "C 0.57 -1.28 1.23", "H 0.64 -2.27 0.78", "H 1.57 -1.03 1.59", "H -0.09 -1.34 2.09", "C 1.11 -0.02 -1.49", "H 2.14 0.16 -1.16", "H 0.86 0.76 -2.21", "H 1.11 -0.98 -2.01", "C -1.82 -1.74 -0.88", "O -1.58 -0.39 -0.46", "H -1.03 -2.10 -1.53", "H -2.76 -1.76 -1.44", "H -1.91 -2.40 -0.02"], "cluster": ["O 0.88 2.24 -4.70", "Si -1.95 -1.47 -4.62", "Si -1.24 -4.50 -4.15", "O -1.29 -2.87 -4.07", "O -1.55 -0.21 -3.65", "Si -2.07 1.34 -3.53", "O -4.59 -2.98 -2.87", "O -3.58 1.37 -2.93", "Si -5.02 -4.13 -1.81", "O -0.97 4.73 -1.41", "Si -2.07 3.68 -1.93", "Si -4.08 1.83 -1.42", "O -3.10 3.02 -0.87", "O -1.28 2.40 -2.57", "O -4.12 -4.06 -0.47", "H -4.39 -3.47 0.23", "O 3.87 2.52 -0.88", "H 3.76 3.45 -1.11", "O -4.08 0.57 -0.40", "H -3.18 0.20 -0.25", "H 0.12 2.24 -5.29", "H 1.37 3.05 -4.51", "H -1.50 -1.22 -6.01", "H -3.44 -1.52 -4.70", "H -0.80 -4.97 -5.48", "H -2.62 -4.99 -3.93", "H -0.38 -5.13 -3.11", "H -1.87 1.94 -4.87", "H -4.74 -2.66 -3.75", "H -4.78 -5.48 -2.37", "H -6.45 -3.86 -1.50", "H -0.32 5.18 -1.95", "H -2.91 4.47 -2.88", "H -5.47 2.35 -1.52", "H 4.56 1.99 -1.29"]}}, "run_times": ["r²SCAN+rVV10 and ωB97M-V on capped clusters or the free adsorbate, in a quadruple-zeta basis, in the DFT code, 2 runs (18 to 53 atoms): 7 to 9 s each on one H200.", "MP2 on capped clusters or the adsorbate, in triple- and quadruple-zeta bases, in the DFT code, 2 runs (18 to 53 atoms): 12 to 123 s each on one H200.", "the RPA on PBEsol's orbitals, for capped clusters or the adsorbate, in triple- and quadruple-zeta bases, in the DFT code, 2 runs (18 to 53 atoms): 15 to 115 s each on one H200.", "CCSD(T) on capped clusters or the free adsorbate, in a triple-zeta basis, in the DFT code, 2 runs (18 to 53 atoms): 11 to 41 s each on one H200.", "the RPA on PBEsol's orbitals, in the DFT code, 2 runs (101 to 119 atoms): 75 to 87 s each on one H200.", "the RPA on PBEsol's orbitals, for the free adsorbate, in the DFT code (18 atoms): 50 s on one H100."]}